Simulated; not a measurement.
{"formula": "La6RuPt2", "space_group": "P2_1/c", "property": "plasma frequency and Fermi velocity", "method": {"name": "r²SCAN", "program": "The DFT code and BoltzTraP2 26.3.1", "known_error": "In our tests on 28 metals, its plasma frequencies missed the measured ones by 13% in the median and were mostly too high, most of all in the magnets Fe and FeSn, at 1.7 and 2.6 times the measured."}, "notes": ["BoltzTraP2 interpolated the bands from 5844 irreducible k-points. The sums over the Fermi surface are at 300 K, without spin–orbit coupling. The plasma frequency is Drude's, unscreened. All electrons are taken to have one mean free path λ, which isn't calculated. Correlations that make electrons heavier are left out."], "values": {"plasma_frequency_eV": 1.84, "rms_fermi_velocity_1e5_m_per_s": 2.0, "resistivity_times_mean_free_path_1e-16_ohm_m2": 31.5, "lowest_plasma_frequency_eV": 1.79, "highest_plasma_frequency_eV": 1.92, "resistivity_times_mean_free_path_along_best_axis_1e-16_ohm_m2": 28.6, "resistivity_times_mean_free_path_along_worst_axis_1e-16_ohm_m2": 33.6}, "structure": {"cell": {"a": 7.012, "b": 7.537, "c": 12.254, "beta": 119.65}, "sites": [["La", "4e", 0.0828, 0.0563, 0.2456], ["La", "4e", 0.2564, 0.6847, 0.0815], ["La", "4e", 0.3817, 0.1829, 0.0652], ["Ru", "2a", 0, 0, 0], ["Pt", "4e", 0.33, 0.1086, 0.7803]], "relaxed_in": "r²SCAN", "starting_structure": "a calculated one from the Alexandria database"}, "ground_state": {"method": "r²SCAN", "program": "dft", "energy_above_hull_meV_per_atom": 25, "magnetic_order": "none"}, "notes_on_the_results": {"notes": ["The plasma frequency is 1.92 eV normal to the ab plane, 1.80 along b and 1.79 along a, with a root mean square of 1.84. On their own k-mesh, these sums have 1.01 states per eV and atom at the Fermi level.", "The resistivity times λ is 28.6 × 10⁻¹⁶ Ω m² normal to the ab plane, 33.0 along a and 33.6 along b, with a harmonic mean of 31.5."]}, "run_times": {"this_property": ["r²SCAN single point with band energies, 20 runs (18 atoms, 90 k-points): from 25 s (bands at 44 k-points) to 5.1 min (bands at 794 k-points) on 16 vCPUs, summing to 37 min.", "BoltzTraP2, band interpolation and Boltzmann transport, 5 runs (18 atoms, 12 bands): from 3 s (44 irreducible k-points) to 20 s (2,113 irreducible k-points) on 4 vCPUs (Intel Xeon), summing to 34 s.", "BoltzTraP2, band interpolation and Boltzmann transport (18 atoms, 12 bands, 5,844 irreducible k-points): 87 s on 32 vCPUs (AMD EPYC).", "Together these used 11 vCPU-hours."]}}